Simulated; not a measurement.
{"formula": "LaBi3O4Br4", "space_group": "Amm2", "property": "one free layer's structure and bands, and the energy to peel it off the crystal", "method": {"name": "r²SCAN+rVV10, with HSE06 for the gap that is marked so", "program": "dft", "known_error": "In our tests its exfoliation energies lay within the wide scatter of measurements for three crystals and 35% under the one measurement for a fourth, the gaps of 11 monolayers were on average a fifth narrower than tunnelling spectra give on a substrate (which itself narrows them), and the ionisation energies of three dichalcogenides were within 0.15 eV of the usual values on a substrate, so that with the narrow gaps their affinities came out 0.4 to 0.6 eV too large, while wide-gap BN's ionisation energy was 1.5 eV too small. Those tests were all without HSE06."}, "notes": ["A layer's two faces differ, and the crystal's layers all point one way, so the free layer's energy includes that of the field across it, which the crystal lacks.", "Here k is in the reciprocal vectors of the layer's cell.", "The layer is polar, so its ionisation energies and affinities are for its lower face and then its upper one, by the heights in its structure.", "The layer's other figures leave out spin–orbit coupling.", "The shortest contact between the crystal's layers is Br–Br.", "The layer was relaxed with about 14 Å of vacuum between its images, keeping its symmetry, and wasn't tested for distortions or unstable vibrations. Its cell is converged to about 0.3% by its stress, with any steps made between relaxations in fixed cells.", "The space group and the ground state are the bulk crystal's, as are the sizes of the errors in the later notes, though their warnings about the method hold for the layer too.", "The remaining notes are on the crystal's structure and ground state.", "Without spin–orbit coupling, a wide gap in r²SCAN+rVV10 of an oxide of Bi is typically within about 10% of the measured edge of absorption.", "With spin–orbit coupling a gap in r²SCAN+rVV10 is usually too narrow, so it needn't be nearer the real one than the gap without."], "caution": "Some of these results are doubtful; see the notes after them.", "values": {"exfoliation_energy_meV_per_Å2": 20.6, "exfoliation_energy_meV_per_atom": 54, "layer_band_gap_eV": 2.97, "layer_gap_is_direct": null, "layer_least_direct_gap_eV": 3.01, "layer_least_direct_gap_at": "Γ", "layer_band_gap_hse06_eV": 3.51, "layer_band_gap_with_spin_orbit_eV": 2.45, "layer_ionisation_energy_eV": [7.67, 7.33], "layer_electron_affinity_eV": [4.7, 4.36], "layer_step_in_vacuum_level_eV": 0.34, "layer_magnetic_order": "none", "layer_thickness_between_outermost_nuclei_Å": 5.72, "layer_strain_when_freed_percent": -0.8, "layer_spacing_in_the_crystal_Å": 8.02, "shortest_contact_between_layers_Å": 3.7}, "structure": {"free_layer": {"layer_group_in_its_standard_setting": "pmm2", "cell": {"a": 3.942, "b": 7.864, "gamma": 90.0}, "columns": ["element", "x", "y", "height_Å"], "atoms": [["La", 0.0, 0.0, 1.311], ["Bi", 0.5, 0.2481, -1.276], ["Bi", 0.5, 0.7519, -1.276], ["Bi", 0.0, 0.5, 1.14], ["O", 0.5, 0.0, -0.05], ["O", 0.0, 0.2586, -0.042], ["O", 0.0, 0.7414, -0.042], ["O", 0.5, 0.5, -0.014], ["Br", 0.0, 0.5, -2.858], ["Br", 0.0, 0.0, -2.852], ["Br", 0.5, 0.2419, 2.858], ["Br", 0.5, 0.7581, 2.858]], "relaxed_in": "r²SCAN+rVV10"}, "bulk_crystal": {"cell": {"a": 3.976, "b": 7.924, "c": 16.033}, "sites": [["La", "2a", 0, 0, 0], ["Bi", "2a", 0, 0, 0.4872], ["Bi", "4e", 0.5, 0.2468, 0.839], ["O", "2b", 0.5, 0, 0.4149], ["O", "2b", 0.5, 0, 0.9149], ["O", "4d", 0, 0.2422, 0.4141], ["Br", "2a", 0, 0, 0.2403], ["Br", "2a", 0, 0, 0.7426], ["Br", "4e", 0.5, 0.2469, 0.0888]], "relaxed_in": "r²SCAN+rVV10", "starting_structure": "a calculated one, made by putting other elements into a structure from the Materials Project or the Crystallography Open Database and relaxing it with the learned potential PET-OMat"}}, "ground_state": {"method": "r²SCAN+rVV10", "program": "dft", "energy_above_hull_meV_per_atom": 4, "magnetic_order": "none"}, "notes_on_the_results": {"notes": ["The layer's gap comes out indirect, with its valence top at a point near k = (0.15, 0.5) and its conduction bottom at Γ, but by under 0.1 eV, too little for the method to settle.", "In HSE06, by the DFT code, at the same positions and without spin–orbit coupling or a dipole correction, the layer's gap is 3.51 eV, direct or nearly so. The crystal's gap in HSE06 is 3.15 eV.", "In the DFT code's r²SCAN+rVV10, with no dipole correction, the layer's gap is 2.45 eV with spin–orbit coupling and 2.97 eV without.", "The remaining notes are on the crystal's structure and ground state.", "The crystal's relaxation moved far from the starting structure."]}, "run_times": {"this_property": ["r²SCAN+rVV10 single point, 8 runs (12 atoms): from 11 s (18 k-points, cell with vacuum) to 45 s (72 k-points) on 4 vCPUs (Intel Xeon), summing to 3.5 min.", "r²SCAN+rVV10 relaxation in a fixed cell, 4 runs (12 atoms, 18 k-points, cell with vacuum): from 5 s (6 steps) to 15 s (7 steps) on 16 vCPUs, summing to 38 s.", "r²SCAN+rVV10 single point with band energies, 4 runs (12 atoms, cell with vacuum): from 7 s (16 k-points, bands at 34 k-points) to 24 s (18 k-points, bands at 34 k-points) on 16 vCPUs, summing to 64 s.", "HSE06 single point with band energies (12 atoms, 18 k-points, bands at 4 k-points): 36 s on 32 vCPUs (Intel Xeon).", "HSE06 single point (12 atoms, 32 k-points): 8 s on 16 vCPUs (AMD EPYC).", "r²SCAN+rVV10+SOC single point with band energies, 2 runs (12 atoms, 15 k-points, cell with vacuum): 31 s (with a search for the band edges over many further k-points) and 34 s (bands at 12 k-points) on 16 vCPUs (Intel Xeon).", "Together these used 80 vCPU-minutes."]}}